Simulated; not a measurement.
{"formula": "Cd3P2", "space_group": "P4_2/nmc", "property": "relaxed structure and ground state", "method": {"name": "HSE06", "program": "VASP 6.6.1", "in_general": "The crystal is relaxed with density functional theory in VASP, a plane-wave PAW code, using HSE06, a hybrid functional with a quarter of exact exchange at short range, with spin. DFT starts from a learned potential's guess (PET-MAD or PET-OMat) where that lies near the starting structure, and from the starting structure too where the guess goes far. A few collinear magnetic orders are tried wherever a moment survives, and the relaxation keeps the starting symmetry unless such an order lowers it. All this is at 0 K, for perfectly ordered crystals, without zero-point energy, spin–orbit coupling, a Hubbard U or long-range dispersion forces. VASP gives the energies, forces and stresses, and our own optimiser moves the atoms and the cell, with the stress corrected for the finite cutoff.", "caveats": ["This is the tetragonal Cd₃P₂, of the Zn₃P₂ type. It has also been described as cubic."]}, "values": {"volume_Å3_per_atom": 23.93, "density_g_per_cm3": 5.54, "formation_energy_eV_per_atom": -0.134, "magnetic_order": "none"}, "structure": {"origin_choice": 2, "cell": {"a": 8.798, "c": 12.364}, "sites": [["Cd", "8g", 0.25, 0.0399, 0.1339], ["Cd", "8g", 0.25, 0.5051, 0.3992], ["Cd", "8g", 0.25, 0.5369, 0.8534], ["P", "4c", 0.75, 0.25, 0.0042], ["P", "4d", 0.25, 0.25, 0.4916], ["P", "8f", 0.0062, 0.9938, 0.25]], "relaxed_in": "HSE06", "starting_structure": "a calculated one from the Materials Project", "before_relaxation": {"space_group": "P4_2/nmc", "origin_choice": 2, "cell": {"a": 8.803, "c": 12.35}, "sites": [["Cd", "8g", 0.25, 0.0389, 0.1323], ["Cd", "8g", 0.25, 0.5069, 0.4002], ["Cd", "8g", 0.25, 0.5353, 0.8505], ["P", "4c", 0.75, 0.25, 0.0078], ["P", "4d", 0.25, 0.25, 0.4909], ["P", "8f", 0.0075, 0.9925, 0.25]]}}, "notes_on_the_results": {"notes": ["Relaxed Cd₃P₂: space group P4_2/nmc, 40 atoms in the primitive cell, 23.93 Å³ per atom, 5.54 g/cm³", "Neighbours: Cd1 has 4 P (1 at 2.55, 2 at 2.61 and 1 at 3.07 Å) and 3 Cd (1 at 3.30 and 2 at 3.36 Å) [CdP₄ tetrahedron, uneven bonds, angles 100 to 119°]. Cd2 has 4 P (2 at 2.52 and 2 at 2.83 Å, the nearest two 122° apart) and 5 Cd (1 at 3.30, 2 at 3.36 and 2 at 3.42 Å) [CdP₄ tetrahedron, uneven bonds, angles 99 to 122°]. Cd3 has 4 P (1 at 2.57, 2 at 2.62 and 1 at 3.05 Å) [CdP₄ tetrahedron, uneven bonds, angles 99 to 119°]. P1 has 6 Cd (2 at 2.52, 2 at 2.57 and 2 at 3.07 Å). P2 has 6 Cd (2 at 2.52, 2 at 2.55 and 2 at 3.05 Å). P3 has 6 Cd (2 at 2.61, 2 at 2.62 and 2 at 2.83 Å).", "Formation energy: −0.134 eV per atom, from hcp Cd (space group P6_3/mmc) and black P (space group Cmce; measured enthalpies usually start from red P or else from white P, which lies higher).", "Magnetism: no moments.", "r²SCAN had relaxed the crystal to 23.78 Å³ per atom.", "Band gap (HSE06): no result, since the search for the band edges couldn't be completed."]}, "run_times": {"this_calculation": ["The learned potential PET-MAD, first guess at the structure, which DFT may not use (40 atoms): 13 s on 4 vCPUs (AMD EPYC).", "The learned potential PET-OMat, finite-difference Hessian to precondition DFT's relaxation, 2 runs (40 atoms): 9 to 10 s each on 4 vCPUs.", "Our DFT code, r²SCAN relaxation (40 atoms, 32 k-points, 4 steps): 41 s on 16 vCPUs (AMD EPYC).", "Our DFT code, r²SCAN relaxation (40 atoms, 2 k-points, 5 steps): 31 s on 4 vCPUs (AMD EPYC)."]}}